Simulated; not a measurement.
{"material": "amorphous Ta₃₉Ti₂₉B₂₄Nb₈", "nominal_atomic_percent": {"B": 24.0, "Nb": 8.0, "Ta": 39.0, "Ti": 29.0}, "how_its_cells_were_made": "The learned potential PET-MAD-S 1.6 cooled 6 melts of about 100 atoms (starting temperature 4400 to 4500 K) at 120 K/ps, with its pressure corrected to DFT's, to 45% of their starting temperature, and then to 300 K in a few ps. VASP, in r²SCAN at one k-point, without spin, then relaxed each glass's atoms and volume at 0 K. So fast a quench leaves more disorder than a real glass has, and the composition may really crystallise or unmix.", "cell": "Number 6 of 6. One cell's values scatter about the glass's.", "atoms_in_the_cell": {"B": 24, "Nb": 8, "Ta": 40, "Ti": 29}, "structure": {"method": "A learned potential's quench, relaxed in r²SCAN by VASP.", "cubic_cell_side_angstrom": 11.497, "positions_angstrom": {"B": [[6.84, 10.02, 5.33], [4.31, 0.26, 3.49], [10.82, 9.6, 11.11], [8.21, 3.51, 9.95], [1.26, 9.72, 2.29], [8.85, 0.2, 8.98], [6.81, 4.71, 1.98], [7.49, 0.6, 0.59], [8.83, 6.97, 9.93], [4.5, 7.08, 0.93], [1.48, 7.04, 9.84], [4.57, 1.48, 2.24], [3.94, 5.95, 2.35], [0.4, 6.0, 9.08], [5.06, 0.26, 9.12], [11.38, 6.28, 5.9], [8.11, 1.36, 7.71], [3.67, 0.8, 7.93], [0.76, 8.8, 3.63], [9.88, 1.71, 4.48], [7.94, 10.45, 1.24], [7.66, 3.05, 8.27], [3.6, 8.46, 0.5], [11.17, 9.79, 7.69]], "Nb": [[7.1, 10.72, 7.67], [10.12, 0.3, 6.87], [1.86, 6.57, 7.38], [4.53, 9.47, 10.22], [0.43, 2.07, 5.62], [2.31, 10.66, 4.24], [8.99, 6.38, 2.45], [4.12, 2.42, 9.73]], "Ta": [[10.98, 10.98, 4.18], [3.66, 4.54, 7.71], [10.69, 4.68, 4.15], [4.29, 9.98, 7.71], [8.04, 5.16, 0.12], [3.04, 8.07, 2.64], [7.14, 10.26, 10.41], [6.23, 4.66, 6.67], [5.17, 0.48, 0.01], [6.37, 7.1, 10.7], [10.43, 4.61, 10.07], [6.11, 6.82, 2.53], [4.92, 7.09, 7.66], [2.7, 0.07, 10.03], [2.01, 4.43, 2.75], [0.55, 2.34, 10.9], [4.91, 0.01, 5.65], [9.52, 11.44, 11.27], [8.95, 6.0, 6.01], [1.68, 11.2, 7.01], [1.98, 4.61, 9.96], [9.48, 9.38, 9.18], [7.9, 0.55, 5.22], [3.39, 10.76, 1.6], [0.69, 0.06, 1.0], [3.68, 6.83, 10.02], [3.23, 8.46, 5.73], [6.4, 2.66, 1.06], [2.22, 6.26, 0.67], [9.03, 9.28, 6.2], [8.72, 3.15, 6.12], [10.39, 9.5, 1.92], [2.6, 1.8, 3.54], [5.8, 9.22, 1.27], [10.96, 7.26, 10.92], [5.99, 4.38, 9.49], [7.91, 9.37, 3.38], [6.58, 7.63, 5.44], [1.51, 2.26, 8.21], [0.02, 11.36, 9.39]], "Ti": [[11.32, 2.17, 2.6], [8.43, 5.18, 8.46], [1.56, 9.1, 11.48], [11.15, 4.57, 1.14], [2.95, 2.44, 0.89], [1.74, 4.32, 5.52], [8.55, 3.18, 2.98], [9.03, 0.54, 2.52], [5.03, 9.44, 3.91], [7.19, 4.93, 4.24], [8.52, 8.35, 0.4], [9.34, 2.58, 0.35], [0.49, 8.74, 5.96], [7.16, 1.48, 9.9], [11.15, 4.53, 7.37], [4.79, 3.93, 2.98], [5.82, 2.23, 4.48], [3.46, 2.33, 6.15], [10.45, 7.24, 7.92], [10.18, 7.78, 4.3], [0.21, 7.12, 2.1], [1.64, 8.97, 8.64], [5.86, 1.84, 7.42], [7.5, 7.82, 8.12], [4.83, 4.91, 0.47], [6.36, 0.15, 2.69], [9.87, 2.3, 8.88], [4.21, 5.99, 4.83], [1.48, 6.65, 4.41]]}}, "density": {"method": "The volume that VASP's r²SCAN gave after the learned potential's quench.", "known_error": "Against 31 measured amorphous metals it was 3% high on average, and its root-mean-square error in a change was 9%.", "g_per_cm3": 10.5}, "resistivity": {"method": "Calculated by the Kubo–Greenwood formula, in r²SCAN without spin, by our plane-wave PAW DFT code, at 500 eV on a shifted 3×3×3 mesh. The formula's delta function is broadened to a half-width of 0.1 eV at 1/e of its height. The conductivity is averaged over the axes. The structure is VASP's relaxed one, with no thermal motion, so the temperature enters only by the Fermi function. Spin–orbit coupling, localisation beyond the cell, and a real sample's impurities, voids and surfaces are left out.", "known_error": "It narrowly missed our bar on 93 measured amorphous metals with under 40% of Mn, Fe and Co. It was about 10% low on average, and the root-mean-square error of the logarithm was 26% (32% among films), against 53% for one constant. By a split made afterwards, the 71 that are based on transition metals give 21% against 28%, with 83% of clearly different pairs in the right order, where our bar is 85%. All ten that measure over 300 µΩ cm came out at 0.4 to 0.7 of that. Only one of the 93 held nitrogen, and none was a boride or phosphide of an early transition metal.", "at_300_k_microohm_cm": 166.0, "at_other_broadenings_microohm_cm": {"0.05 eV": 167.0, "0.2 eV": 167.0, "0.4 eV": 162.0}, "notes_on_the_results": {"cautions": ["Among the checked alloys that were calculated at 100 to 200 µΩ cm, one constant did as well as this method (22%), so a small difference from another such alloy may not be real."]}}, "density_of_states": {"method": "Our sums over the same levels, in r²SCAN without spin, by our plane-wave PAW DFT code, each broadened by exp(−x²/s²) with s = 0.15 eV, and counting both spins.", "known_error": "It wasn't checked against measurements. A measured Sommerfeld coefficient is larger than the bare one, by the electrons' coupling to vibrations and spins.", "at_the_fermi_level_per_ev_and_atom": 0.72}, "run_times": ["r²SCAN ground state and Kubo–Greenwood sums in our DFT code (101 atoms): 237 s on 16 vCPUs (AMD EPYC)."]}